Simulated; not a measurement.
{"formula": "PdSbO4", "space_group": "I4_1md", "property": "Mössbauer parameters", "of": {"nucleus": "121Sb"}, "method": {"name": "r²SCAN", "program": "dft", "known_error": "In our tests its isomer shifts missed 16 measured ones by 0.5 mm/s on average, and its quadrupole couplings missed 83 measured ones of various elements, three of them Sb's, by 10% in the median."}, "notes": ["The parameters are for atoms at rest. Velocities are for the γ ray of 37.13 keV. The coupling is eQVzz, for the ground level's tabulated quadrupole moment Q of −543 mb (Stone, IAEA, INDC(NDS)-0833, 2021).", "The hyperfine field rests on the calculated magnetic order, leaves out its orbital and dipolar parts, and isn't given as a value. At Sb in Pd₂MnSb it was 15% too large (Phys. Rev. C 13, OSTI 7362589).", "The isomer shift is against InSb, from the density at the nucleus by a straight line that is fitted to the measured shifts of 16 sites. In our tests that line put InSb itself at +0.47 mm/s, and not at zero. How well it ranks similar crystals hasn't been tested.", "Spin–orbit coupling is left out, which can move the gradients at and beside Sb. In our tests it moved some heavy elements' by next to nothing, and Bi's in Bi₂Se₃ by over half.", "The gradients are those of the magnetic state, whose order, uneven filling of the orbitals or slight distortion can give a site a gradient or an asymmetry that the structure's symmetry forbids.", "Where the asymmetry is near 1, the signs and Vzz's axis say little.", "The remaining notes are on the crystal's structure and ground state.", "Without a U, r²SCAN can turn an insulating oxide or halide with moments into a metal.", "r²SCAN can give a metal moments that are too large, or that the real one lacks, and can choose the wrong order."], "values": {"sites": {"Sb": {"isomer_shift_mm_per_s": 7.38, "quadrupole_coupling_mm_per_s": -2.94, "Vzz_1e21_V_per_m2": 6.7, "asymmetry": 0.83, "Vzz_axis": "at right angles to c (towards a neighbouring O)", "contact_hyperfine_field_T": null}}}, "structure": {"cell": {"a": 6.613, "c": 6.346}, "sites": [["Pd", "4a", 0, 0, 0], ["Sb", "4a", 0, 0, 0.4894], ["O", "8b", 0, 0.1931, 0.2518], ["O", "8b", 0, 0.1935, 0.7305]], "relaxed_in": "r²SCAN", "starting_structure": "a calculated one from the Open Quantum Materials Database"}, "ground_state": {"method": "r²SCAN", "program": "dft", "energy_above_hull_meV_per_atom": 0, "magnetic_order": "ferromagnetic"}, "notes_on_the_results": {"notes": ["At Sb the calculation gives a contact hyperfine field of +17.3 T, counted as positive along the crystal's net spin moment.", "By Löwdin's projections, Sb's valence shell holds 1.02 s and 1.74 p electrons, of which the p orbital along the axis of Vzz holds 0.59 electrons, and the two across it 0.58 each on average. These counts move charge from anions to cations, so they compare only between sites with like neighbours, and to about 0.03 electron. In our tests an imbalance of under 0.2 electron followed the gradient poorly. In a few test crystals an s electron was worth about −19 mm/s of shift, and a p electron +1."]}, "run_times": {"this_property": ["r²SCAN single point with electric field gradients, 2 runs (12 atoms, spin-polarised): 25 s (9×9×9 k-mesh) and 39 s (11×11×11 k-mesh) on 16 vCPUs (AMD EPYC).", "r²SCAN single point (12 atoms, 768 k-points, spin-polarised): 32 s on 16 vCPUs (AMD EPYC).", "Together these used 26 vCPU-minutes."]}}